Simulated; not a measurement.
{"formula": "Na3CaB5O10", "space_group": "P-1", "property": "elastic stiffness", "method": {"name": "r²SCAN, from the stresses under strains of about 1% with the atoms relaxed, at 0 K", "program": "dft", "known_error": "In our tests of r²SCAN on semiconductors and insulators without moments, the bulk modulus was typically 6% from the measured one (167 crystals), and the shear modulus 4%, mostly too high (57)."}, "notes": ["The constants are the independent ones, in Voigt's notation, with x along a and y in the plane of a and b.", "The first three moduli are a polycrystal's, as Hill's means of Reuss's and Voigt's bounds, and they give the sound speeds and the Debye temperature. The hydrostatic bulk modulus is a single crystal's, in the limit of zero pressure. The minimum conductivity is Cahill's estimate of what vibrations alone would carry in the same solid fully disordered, at high temperature, and isn't the crystal's.", "An elastically stable crystal can still have unstable vibrations.", "The remaining notes are on the crystal's structure and ground state.", "The gap in r²SCAN is typically 20 to 30% too narrow, by our tests."], "caution": "Some of these results are doubtful; see the notes after them.", "structure": {"cell": {"a": 7.297, "b": 7.541, "c": 9.712, "alpha": 69.72, "beta": 80.8, "gamma": 61.25}, "sites": [["Na", "2i", 0.0283, 0.2349, 0.2498], ["Na", "2i", 0.2887, 0.7216, 0.4496], ["Na", "2i", 0.4518, 0.7069, 0.8261], ["Ca", "2i", 0.0384, 0.749, 0.1165], ["B", "2i", 0.2165, 0.0579, 0.6003], ["B", "2i", 0.2648, 0.3677, 0.4395], ["B", "2i", 0.3161, 0.3887, 0.913], ["B", "2i", 0.3465, 0.8947, 0.1288], ["B", "2i", 0.3473, 0.2354, 0.7102], ["O", "2i", 0.1419, 0.0069, 0.0994], ["O", "2i", 0.2013, 0.2108, 0.4616], ["O", "2i", 0.1995, 0.8853, 0.6189], ["O", "2i", 0.2176, 0.5439, 0.9721], ["O", "2i", 0.2255, 0.3697, 0.8068], ["O", "2i", 0.2511, 0.0997, 0.7217], ["O", "2i", 0.259, 0.505, 0.3075], ["O", "2i", 0.3388, 0.3742, 0.5602], ["O", "2i", 0.4322, 0.8969, 0.244], ["O", "2i", 0.4756, 0.7599, 0.0467]], "relaxed_in": "r²SCAN", "starting_structure": "a calculated one from the Materials Project"}, "values": {"bulk_modulus_GPa": 48.7, "shear_modulus_GPa": 20.5, "young_modulus_GPa": 53.9, "poisson_ratio": 0.32, "elastically_stable": true, "elastic_constants_GPa": {"C11": 53.4, "C12": 39.4, "C13": 42.2, "C22": 75.0, "C23": 45.5, "C33": 125, "C44": 25.6, "C55": 28.7, "C66": 19.6, "C14": 10.5, "C15": 12.8, "C16": -0.9, "C24": 12.7, "C25": 3.3, "C26": -2.3, "C34": 12.0, "C35": 19.8, "C36": 0.7, "C45": 6.5, "C46": 4.9, "C56": 0.2}, "density_g_per_cm3": 2.44, "hydrostatic_bulk_modulus_GPa": 41.1, "bulk_modulus_bounds_GPa": [41.1, 56.3], "shear_modulus_bounds_GPa": [17.8, 23.2], "universal_anisotropy_index": 1.9, "bulk_over_shear_modulus": 2.38, "young_moduli_along_x_y_z_GPa": [26.8, 39.5, 81.0], "linear_compressibilities_along_x_y_z_per_TPa": [16.7, 4.96, 2.67], "longitudinal_sound_speed_km_per_s": 5.58, "transverse_sound_speed_km_per_s": 2.9, "mean_sound_speed_km_per_s": 3.24, "debye_temperature_K": 427, "minimum_lattice_thermal_conductivity_W_per_m_K": 1.2}, "measured": ["Measured: density 2.437 g/cm³ (triclinic, calculated from X-ray cell, X-ray diffraction)."], "ground_state": {"method": "r²SCAN", "program": "dft", "energy_above_hull_meV_per_atom": 3, "magnetic_order": "none"}, "notes_on_the_results": {"notes": ["The crystal is so anisotropic that its polycrystal's bulk modulus, and what follows from that, is only a rough guide."]}, "run_times": {"this_property": ["r²SCAN relaxation in a fixed cell for the elastic constants, 13 runs (38 atoms, 48 k-points): from 24 s (4 steps) to 46 s (6 steps) on 16 vCPUs (AMD EPYC), summing to 8.2 min."]}}